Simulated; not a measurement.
{"formula": "BaSmCuO2(BO3)", "space_group": "P4bm", "property": "relaxed structure and formation energy", "method": {"name": "r²SCAN", "program": "our DFT code", "known_error": "On compounds of trivalent lanthanides with 4f in the core in our tests, it missed measured volumes by 1.5% and five formation enthalpies by 0.1 eV per atom on average. Its competing phases and elements may have used any of our builds. Put on one zero, their energies agreed within 0.13 meV per atom in nine of ten, but about one magnetic run in fifty ended in another state."}, "notes": ["A learned potential took the relaxation's first steps, and DFT finished it. No distortion of lower symmetry was looked for, except any that an order of spins or orbitals brings, so the crystal may be unstable against one.", "The hull is built from a list of measured and predicted phases of these elements, in the same method. Most of those were relaxed by a learned potential and then loosely by DFT, which in a few left the potential's cell as it was.", "A label such as O1 counts that element's sites, in the structure's order.", "Our list of phases has no other structure of this formula, so none was compared.", "The relaxed crystal is itself among the listed phases, one from the Materials Project.", "Sm is calculated as trivalent, with its 4f electrons held in the core, so their moment and levels are left out. Its PAW file is pslibrary's, regenerated with an added f projector that was set by agreement with VASP.", "Holding 4f in the core leaves false steps in formation energy from one lanthanide to the next. In our tests against measurement, and relative to La₂O₃, the sesquioxides in plain r²SCAN are bound too weakly by 0.4 eV for each Pr, 0.25 for Nd and 0.1 for Sm, and too strongly by up to 0.1 for Tb to Er and 0.2 for Tm. Gd's and Lu's, with 4f in the valence, are 0.15 and 0.2 too weak on that scale. The steps are smaller in alloys. The energy above the hull mostly cancels these steps. A frozen 4f shell overstates the lanthanides' contraction. In our r²SCAN tests against measured cells, insulators' volumes were typically 2% too large with Pr or Nd and 1 to 2% too small with Dy to Tm, against 0.5% too large with Y, La or Lu. Sm's empty 4f level may really lie below the conduction band, and narrow the gap.", "r²SCAN can choose the wrong magnetic order, or give one to a crystal that really has none."], "caution": "Some of these results are doubtful; see the notes after them.", "values": {"formation_energy_eV_per_atom": -2.737, "energy_above_hull_meV_per_atom": 0, "band_gap_eV": 0.56, "gap_is_direct": false, "least_direct_gap_eV": 1.36, "density_g_per_cm3": 6.54, "volume_Å3_per_atom": 12.48, "magnetic_order_without_4f_moments": "antiferromagnetic", "kind_of_order_is_decided_in_this_method": true, "net_moment_without_4f_moments_μB_per_formula_unit": 0.0, "dimensions_of_bonding": 3, "is_polar": true, "nearest_neighbours_Å": {"B–O": 1.38, "Cu–O": 1.92, "Sm–O": 2.44, "Ba–O": 2.78}, "neighbours": {"Ba": "12 O (4 at 2.78, 4 at 2.91 and 4 at 3.24 Å) [distorted BaO₁₂ cuboctahedron]", "Sm": "8 O (4 at 2.44 and 4 at 2.46 Å)", "Cu": "5 O (2 at 1.92, 2 at 1.96 and 1 at 2.50 Å) [CuO₅ square pyramid]", "B": "3 O at 1.38 Å", "O1": "1 B at 1.38 Å, 1 Cu at 2.50 Å and 4 Ba at 2.78 Å", "O2": "1 B at 1.38 Å, 2 Sm at 2.44 Å and 2 Ba at 3.24 Å", "O3": "2 Cu at 1.92 and 1.96 Å (173° apart), 2 Sm at 2.46 Å and 2 Ba at 2.91 Å"}, "shortest_distances_of_other_pairs_Å": {"Sm–Cu": 3.19, "Ba–B": 3.3, "Ba–Cu": 3.43, "Ba–Sm": 3.68, "Ba–Ba": 3.88, "Sm–Sm": 3.88, "Cu–Cu": 3.88}, "lowest_mixture_of_other_formulas": [{"formula": "Ba3(BO3)2", "space_group": "C2/c", "share_of_atoms": 0.407, "formation_energy_eV_per_atom": -3.026, "structure_is_from": "our own calculations"}, {"formula": "Sm2CuO4", "space_group": "I4/mmm", "share_of_atoms": 0.259, "formation_energy_eV_per_atom": -2.899, "structure_is_from": "the Materials Project"}, {"formula": "SmBO3", "space_group": "C2/c", "share_of_atoms": 0.185, "formation_energy_eV_per_atom": -3.336, "structure_is_by_analogy": true}, {"formula": "CuO", "space_group": "C2/c", "share_of_atoms": 0.148, "formation_energy_eV_per_atom": -0.771, "structure_is_from": "the Materials Project"}], "energy_above_that_mixture_meV_per_atom": -21}, "structure": {"cell": {"a": 5.484, "c": 7.468}, "sites": [["Ba", "2a", 0, 0, 0], ["Sm", "2a", 0, 0, 0.4926], ["Cu", "2b", 0.5, 0, 0.2751], ["B", "2b", 0.5, 0, 0.7547], ["O", "2b", 0.5, 0, 0.9401], ["O", "4c", 0.1563, 0.6563, 0.6661], ["O", "4c", 0.2525, 0.7525, 0.2903]], "relaxed_in": "r²SCAN", "before_relaxation": {"source": "a calculated one from the Materials Project", "space_group": "P4bm", "cell": {"a": 5.527, "c": 7.59}, "sites": [["Ba", "2a", 0, 0, 0], ["Sm", "2a", 0, 0, 0.4946], ["Cu", "2b", 0.5, 0, 0.2759], ["B", "2b", 0.5, 0, 0.7548], ["O", "2b", 0.5, 0, 0.9392], ["O", "4c", 0.1563, 0.6563, 0.6675], ["O", "4c", 0.2525, 0.7525, 0.294]]}}, "notes_on_the_results": {"notes": ["Through its 12 O, Ba shares faces with 4 Ba, 2 Sm and 4 Cu, edges with 4 B, and corners with 4 Ba and 8 Sm. Through its 8 O, Sm shares faces with 2 Ba, edges with 4 Sm and 4 Cu, and corners with 8 Ba and 4 B. Through its 5 O, Cu shares faces with 4 Ba, edges with 4 Sm, and corners with 4 Cu (Cu–O–Cu 173°) and 1 B. Through its 3 O, B shares edges with 4 Ba, and corners with 4 Sm and 1 Cu.", "The formation energy is relative to bcc Ba, rhombohedral Sm, fcc Cu, α-rhombohedral B and O₂ molecules.", "The band gap is indirect, from X to M. The least direct gap lies at A.", "Without a U, the gap in r²SCAN of a compound with moments on an open d shell can be several times too narrow."]}, "run_times": {"relaxation_and_ground_state": ["The learned potential PET-OMat, first guess at the structure, which DFT may not use (18 atoms): 10 s on 4 vCPUs (AMD EPYC).", "Our DFT code, r²SCAN single point, 11 runs (18 atoms): from 15 s (96 k-points, light settings) to 55 s (108 k-points, spin-polarised, light settings) on 4 vCPUs (Intel Xeon), summing to 6.8 min.", "Our DFT code, r²SCAN single point, 11 runs (spin-polarised): from 31 s (36 atoms, 50 k-points, light settings) to 68 s (36 atoms, 48 k-points, light settings) on 16 vCPUs (Intel Xeon), summing to 8.1 min.", "Our DFT code, r²SCAN relaxation, 6 runs (18 atoms, 245 k-points, spin-polarised): from 33 s (6 steps) to 1.8 min (7 steps) on 16 vCPUs (Intel Xeon), summing to 5.9 min.", "Our DFT code, r²SCAN single point with band energies, 2 runs (18 atoms, 245 k-points, spin-polarised): 38 s (bands at 37 k-points) and 52 s (bands at 121 k-points) on 16 vCPUs (Intel Xeon).", "Together these used 4.6 vCPU-hours."]}}